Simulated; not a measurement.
{"fragment": "CH2CHCCH", "formula": "C4H4", "face": "RhAl(110)", "about": "Part of a network of reactions for the thermal atomic layer deposition of RhAl on itself. The slab was cut from the crystal at rev-vdW-DF2's lattice (a = 2.990 Å), and is 6.4 Å thick, with its lowest 50% of atoms held and Al and Rh outermost. In rev-vdW-DF2 it had the lowest surface energy of 8 endings of 5 low-index faces that aren't polar, each in its smallest cell, at chemical potentials midway between those of the film's equilibria with its two neighbouring solids. In rev-vdW-DF2's tests of this slab with Cl, CO and an adatom, a finer k-mesh than the energies' moved an energy of adsorption by up to 0.04 eV (2.3%), a wider cell (where the site was the same) by 0.009 eV (0.5%), and more held layers by 0.06 eV (3.7%), where the percentages are of those energies' mean size.", "method": "Plane-wave PAW DFT. rev-vdW-DF2 made the structures and vibrations, from starts that learned potentials proposed, and r²SCAN+rVV10, optB88-vdW and RPBE are single points on those structures. optB88-vdW is close kin to rev-vdW-DF2, so their agreement shows little, and RPBE has no dispersion, so it binds large fragments too weakly. A star marks what is adsorbed. Each fragment is alone in its cell on a clean face, where a film that grows is crowded and rough. Energies are electronic, with no zero-point energy unless they say so. The slab is Al32Rh32, with its lowest 32 atoms held, in a cell of 1.01 nm² by 25 Å, with a dipole correction. Its k-mesh is 2×2 shifted for structures and 3×3 for energies, which are extrapolated from a Gaussian smearing of 0.2 eV. Each energy had a search for lower electronic states. rev-vdW-DF2's also tested for a magnet, and the other methods have spin only where it found one. Free molecules and solids were relaxed in rev-vdW-DF2 too, in cells and meshes of their own, and each method has one cutoff for them and the slab. Atoms count as bonded within 1.22 times the sum of their covalent radii plus 0.1 Å, and hollows of different stacking aren't told apart. Wavenumbers are with the slab held still, so by the reduced mass the stretch of a bond to one of its atoms is too low, by up to about half where that atom is much the lighter.", "search": "The learned potential PET-MAD relaxed 112 starts, which were made by docking it at random sites. It then tried 64 changes to the lowest. Another learned potential relaxed 144 more starts. DFT relaxed 5 of the proposed structures.", "known_errors": ["Against 9 binding energies of H, O and small molecules on Ru, Rh and Ir, derived from measurements, the mean absolute error was 0.33 eV (29% of the mean size) in rev-vdW-DF2, 0.49 (43%) in r²SCAN+rVV10, 0.33 (29%) in optB88-vdW and 0.29 (25%) in RPBE. In rev-vdW-DF2, all of them were too strong. RPBE's error is mostly that of NH₃ and two alkanes, which it binds too weakly or not at all. In rev-vdW-DF2, 7 differences between them of over 0.2 eV (0.61 on average) were 25% off, and 100% had the right sign. So rev-vdW-DF2 missed our pass mark (0.2 eV and 25%, with differences under 50% off and 85% right in sign). Trends between faces are barely tested. No measured case had a halogen, a precursor or a large ligand, or was on Mo or a compound.", "A random 75 early fragments were searched again, about three times as hard and from another seed. In rev-vdW-DF2 that found a state over 0.1 eV lower (3% of a mean formation energy) in 6 of them, by at most 0.8 eV. The larger ones among them had had about 50 to 65 starts on PET-MAD, where later ones have 112."], "adsorption_energy_eV": {"reaction": "CH2CHCCH(g) → CH2CHCCH*", "rev-vdW-DF2": -2.37, "r²SCAN+rVV10": -2.68, "optB88-vdW": -2.16, "RPBE": -1.19, "range": "1.49 eV, 71% of their mean size (0.52 eV without RPBE)", "signs": "agree"}, "formation_energy_eV": {"reaction": "4 CH4(g) → CH2CHCCH* + 6 H2(g)", "rev-vdW-DF2": 4.53, "r²SCAN+rVV10": 4.95, "optB88-vdW": 4.64, "RPBE": 5.93, "range": "1.40 eV, 28% of their mean size (0.42 eV without RPBE)", "signs": "agree"}, "desorption": {"about": "Whole, by detailed balance with an ideal gas, assuming that every collision sticks with no barrier, on 15 sites a nm². It may react sooner. The adsorbate's atoms vibrate harmonically on a rigid slab, with imaginary modes and those under 50 cm⁻¹ raised to that, which understates the entropy of what is loosely bound.", "°C": [200, 300, 400], "rev-vdW-DF2_zero_point_change_on_adsorbing_eV": 0.04, "free_energy_of_adsorption_at_10_Pa_eV": {"rev-vdW-DF2": [-0.93, -0.63, -0.33], "r²SCAN+rVV10": [-1.24, -0.93, -0.64], "optB88-vdW": [-0.72, -0.42, -0.12], "RPBE": [0.25, 0.55, 0.85]}, "log10_rate_constant_per_s": {"rev-vdW-DF2": [-5.8, -1.5, 1.5], "r²SCAN+rVV10": [-9.1, -4.2, -0.8], "optB88-vdW": [-3.6, 0.3, 3.1], "RPBE": [6.8, 8.9, 10.4], "range": [15.9, 13.1, 11.2], "range_without_RPBE": [5.5, 4.5, 3.9]}}, "in_rev-vdW-DF2": {"bonded": "C to 2 Al and 1 Rh (×2); C to 1 Rh (×2)", "bonds_to_the_slab_Å": {"C1–Rh(s)": [2.14], "C1–Al(s)": [2.23, 2.36], "C3–Rh(s)": [2.08], "C3–Al(s)": [2.26, 2.34], "C4–Rh(s)": [2.24], "C6–Rh(s)": [2.23]}, "own_bonds_Å": {"C1–H2": 1.1, "C1–C3": 1.38, "C3–C4": 1.42, "C4–H5": 1.09, "C4–C6": 1.48, "C6–H7": 1.1, "C6–H8": 1.1}, "bader_charge_e": -1.08, "bader_charges_e": {"C1": -0.5, "H2": 0.07, "C3": -0.58, "C4": -0.05, "H5": 0.06, "C6": -0.12, "H7": 0.02, "H8": 0.01}, "work_function_eV": {"clean": 5.05, "with_it": 4.44}, "d_band_centre_of_the_bonded_atoms_when_clean_eV": -1.61, "largest_move_of_a_slab_atom_Å": 0.21, "wavenumbers_cm-1": "121 179 236 286 336 376 458 493 573 637 753 811 869 941 1025 1070 1079 1263 1403 1491 2966 2985 3036 3052", "poses_and_their_eV_above_it_on_the_structures_mesh": [["C to 2 Al and 1 Rh (×2); C to 1 Rh (×2)", 0.0], ["C to 2 Al and 1 Rh (×2)", 0.02], ["C to 1 Al and 2 Rh (×2)", 0.32]], "structure_Å": "C1 0.00 0.00 1.45; H2 -0.51 0.08 2.43; C3 1.12 -0.80 1.41; C4 1.76 -1.92 2.02; H5 2.66 -1.78 2.63; C6 1.03 -3.21 2.06; H7 0.01 -3.11 2.45; H8 1.58 -3.98 2.61; Al(s) 1.55 1.00 -0.02; Al(s) -0.33 -1.51 -0.16; Rh(s) -1.07 0.98 -0.12; Rh(s) 2.35 -1.51 -0.11; Rh(s) 0.73 -3.87 -0.05"}, "run_times": ["a search for a fragment's poses with the learned potential PET-MAD (72 atoms): 269 s on 16 vCPUs (AMD EPYC).", "relaxations with a learned potential, and not DFT (72 atoms): 11 s on one shared H100.", "rev-vdW-DF2 relaxation of a slab, 6 runs (64 to 72 atoms): 21 to 220 s each on 16 vCPUs (AMD EPYC, Intel Xeon).", "rev-vdW-DF2 single point on a slab, with a search for lower electronic states, 4 runs (64 to 72 atoms): 12 to 486 s each on 16 vCPUs (AMD EPYC, Intel Xeon).", "r²SCAN+rVV10 single point on a slab, with a search for lower electronic states, 2 runs (64 to 72 atoms): 72 to 98 s each on 16 vCPUs (AMD EPYC).", "optB88-vdW single point on a slab, with a search for lower electronic states, 2 runs (64 to 72 atoms): 21 to 39 s each on 16 vCPUs (AMD EPYC, Intel Xeon).", "RPBE single point on a slab, with a search for lower electronic states, 2 runs (64 to 72 atoms): 18 to 29 s each on 16 vCPUs (AMD EPYC, Intel Xeon).", "rev-vdW-DF2 force constants of an adsorbate by finite differences in the DFT code, 2 runs (72 atoms): 284 to 329 s each on 16 vCPUs (AMD EPYC, Intel Xeon)."]}